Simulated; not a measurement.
{"formula": "FeIn(AsO4)2", "space_group": "I-4m2", "property": "surface energy and band edges", "of": {"face": "(1 0 0)", "termination": "2 O, with FeInAs2O4 at 1.25 Å beneath it as cut"}, "method": {"name": "r²SCAN+U (U = 2.5 eV on Fe) on a slab, with HSE06 for the band edges that are marked so", "program": "dft", "known_error": "Magnets with a gap are untested, and on ten faces of other crystals ionisation energies were on average 0.8 eV too low in r²SCAN and 0.4 eV off in HSE06, and up to 1.7 and 1.1 too low. No slab in those tests had a U."}, "notes": ["The slab was started in the crystal's magnetic order, and no other was tried at the face.", "The band edges are the crystal's own, and leave out the face's states in the gap.", "The moments are sizes, for each element's outermost atoms, however deep those lie. Each is within a sphere whose radius is about 0.4 of its atom's shortest bond, so a change in that bond at the face changes the value by that alone.", "The cut breaks 4.9 Fe–O (2.11 Å) and 4.9 In–O (2.15 Å) bonds per nm², for the two new faces together.", "With a U, the d or f electrons at a face may have several states, and no other was sought.", "The slab is bare and stoichiometric. A learned potential (PET-OMat) chose its cut and starting positions, from which r²SCAN+U relaxed it, with its middle held. A reconstruction may have been missed.", "The remaining notes are on the crystal's structure and ground state.", "In our tests on oxides, the gap in r²SCAN with a U missed measured ones by 0.5 eV on average, and was about as often too wide as too narrow.", "r²SCAN+U can choose the wrong magnetic order, or give one to a crystal that really has none."], "structure": {"cell": {"a": 6.682, "c": 6.151}, "sites": [["Fe", "2a", 0, 0, 0], ["In", "2c", 0, 0.5, 0.25], ["As", "2b", 0, 0, 0.5], ["As", "2d", 0, 0.5, 0.75], ["O", "8i", 0.1832, 0, 0.6878], ["O", "8i", 0.3087, 0, 0.0694]], "relaxed_in": "r²SCAN+U (U = 2.5 eV on Fe)", "starting_structure": "a calculated one from the Alexandria database", "slab": {"atoms": 144, "thickness_A": 20.0, "surface_cell": {"a": 6.15, "b": 13.36, "gamma": 90.0}}}, "values": {"surface_energy_J_per_m2": 0.55, "ionisation_energy_eV": 8.44, "electron_affinity_eV": 5.74, "ionisation_energy_hse06_eV": 9.34, "electron_affinity_hse06_eV": 5.44, "gap_at_face_eV": 2.38, "filled_surface_states_above_valence_top_eV": 0.32, "tensile_surface_stress_averaged_over_directions_N_per_m": 2.0, "outer_atoms_move_out_from_slab_middle_A": {"O": -0.01}, "moment_within_spheres_of_topmost_atoms_μB": {"Fe": 4.03}, "their_moment_within_spheres_in_the_crystal_μB": {"Fe": 4.12}}, "ground_state": {"method": "r²SCAN+U", "program": "dft", "energy_above_hull_meV_per_atom": 75, "magnetic_order": "antiferromagnetic"}, "run_times": {"this_property": ["The learned potential PET-OMat, first guess at the structure, which DFT may not use (24 atoms): 8 s on 4 vCPUs (AMD EPYC).", "The learned potential PET-OMat, screening and relaxations of candidate slabs, 4 runs: from 3.1 min (at most 96 atoms, 1 face) to 11 min (at most 200 atoms, 4 faces) on 16 vCPUs, summing to 26 min.", "r²SCAN+U relaxation in a fixed cell, 6 runs (spin-polarised, cell with vacuum): from 46 s (48 atoms, 9 k-points, 7 steps) to 5.7 min (120 atoms, 6 k-points, 12 steps) on 16 vCPUs, summing to 14 min.", "r²SCAN+U single point, 11 runs (spin-polarised, cell with vacuum): from 21 s (48 atoms, 9 k-points) to 2.7 min (144 atoms, 8 k-points) on 16 vCPUs (AMD EPYC), summing to 13 min.", "r²SCAN+U single point, 3 runs (24 atoms, spin-polarised): from 25 s to 41 s (both of those: 48 k-points) on 4 vCPUs (AMD EPYC), summing to 97 s.", "r²SCAN+U single point with band energies, 3 runs (spin-polarised, cell with vacuum): from 2.5 min (72 atoms, 16 k-points, bands at 38 k-points) to 5.2 min (120 atoms, 8 k-points, bands at 22 k-points) on 16 vCPUs (AMD EPYC), summing to 11 min.", "r²SCAN+U single point with band energies (24 atoms, 32 k-points, bands at 1 k-point, spin-polarised): 19 s on 4 vCPUs (AMD EPYC).", "HSE06 single point with band energies (24 atoms, 32 k-points, bands at 1 k-point, spin-polarised): 2.0 min on 16 vCPUs (AMD EPYC).", "HSE06 single point, 3 runs (spin-polarised, cell with vacuum): from 2.6 min (48 atoms, 9 k-points) to 5.1 min (72 atoms, 6 k-points) on 16 vCPUs (AMD EPYC), summing to 11 min.", "Together these used 21 vCPU-hours.", "These runs were for 3 cuts of its faces together."]}}